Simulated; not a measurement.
{"formula": "GaSb", "space_group": "F-43m", "property": "an insulator's quasiparticle gap, as photoemission measures it", "method": {"name": "G₀W₀, starting from the crystal as relaxed in r²SCAN+rVV10", "program": "dft", "settings": {"start": "PBE"}, "in_general": "One step of many-body perturbation theory corrects a starting functional's band edges for screened exchange and correlation. Excitons, phonons and spin–orbit coupling, which usually lower absorption edges, are left out. Started from r²SCAN it averaged 0.1 eV above 24 simple solids' measured gaps, and started from HSE06 0.3, scattering by 0.2. From r²SCAN, shallow filled d levels left gaps too narrow, by 1.4 eV in CuCl and 0.5 in ZnO, probably partly because our basis is incomplete. The DFT code calculates the quasiparticle levels. Our own scripts extrapolate them in plane waves and k-points, interpolate the corrections onto the crystal's denser bands, and for heavy atoms may estimate spin–orbit coupling from its effect in r²SCAN."}, "structure": {"cell": {"a": 6.104}, "sites": [["Ga", "4a", 0, 0, 0], ["Sb", "4c", 0.25, 0.25, 0.25]], "relaxed_in": "r²SCAN+rVV10", "starting_structure": "a calculated one from the Materials Project"}, "values": {"band_gap_by_G₀W₀_from_PBE_in_eV": null, "least_direct_gap_by_G₀W₀_from_PBE_in_eV": null, "excess_of_the_least_direct_gap_over_the_band_gap_by_G₀W₀_from_PBE_in_eV": null}, "notes_on_the_results": {"notes": ["G₀W₀ from PBE: no result, since PBE leaves this crystal with no gap, or one under 0.1 eV, and so would screen it as a metal. It counts as no value, but on 128 k-points and with nothing extrapolated, the start's gap was 0.08 eV, and G₀W₀'s was 0.77."]}, "run_times": {"this_calculation": ["G₀W₀@PBE quasiparticle energies with their ground state (2 atoms, 128 k-points, 143 bands, 100 eV screening cutoff): 40 s on 4 vCPUs (AMD EPYC)."]}}